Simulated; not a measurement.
{"formula": "Tl2Mn3F8", "space_group": "C2/m", "property": "electric field gradients and quadrupole couplings", "method": {"name": "r²SCAN+U (U = 1.7 eV on Mn)", "program": "dft", "known_error": "In our tests on 74 crystals, none a known magnet or with a U, 83 quadrupole couplings lay typically 10% from the measured ones, but small ones can be far off, and in four salts with nearly degenerate d orbitals Fe's Mössbauer splittings were mostly 1.6 to 3 times too large."}, "notes": ["The gradients are for atoms at rest. Vzz is the tensor's principal value of largest size. A coupling is the size of eQVzz/h, for the isotope's tabulated quadrupole moment Q (Stone, IAEA, INDC(NDS)-0833, 2021). A site's number counts its element's sites in the structure's order.", "Spin–orbit coupling is left out, which can move the gradients at and beside Tl. In our tests it moved some heavy elements' by next to nothing, and Bi's in Bi₂Se₃ by over half.", "We haven't compared a gradient at Tl with measurement, so the known error doesn't cover it.", "The gradients are those of the magnetic state, whose order, uneven filling of the orbitals or slight distortion can give a site a gradient or an asymmetry that the structure's symmetry forbids. Where it makes a site's atoms differ, the largest is given. An NQR line leaves out the hyperfine field of that order, which would split it.", "The remaining notes are on the crystal's structure and ground state.", "In our tests on five chlorides and bromides, the gap in r²SCAN with a U was up to 1.5 eV too narrow. We have tested no fluoride, whose gap may be several eV too narrow.", "With spin–orbit coupling a gap in r²SCAN+U is usually too narrow, so it needn't be nearer the real one than the gap without.", "r²SCAN+U can choose the wrong magnetic order, or give one to a crystal that really has none."], "caution": "The crystal's structure or ground state is in some doubt; see the notes after the results.", "structure": {"cell": {"a": 13.099, "b": 6.594, "c": 5.639, "beta": 109.36}, "sites": [["Tl", "4i", 0.2855, 0, 0.8342], ["Mn", "2a", 0, 0, 0], ["Mn", "4h", 0, 0.2573, 0.5], ["F", "4i", 0.0853, 0, 0.4006], ["F", "4i", 0.4023, 0, 0.537], ["F", "8j", 0.0886, 0.2224, 0.884]], "relaxed_in": "r²SCAN+U (U = 1.7 eV on Mn)", "starting_structure": "a calculated one from the Alexandria database"}, "values": {"sites": {"Tl": {"Vzz_1e21_V_per_m2": -5.63, "asymmetry": 0.4}, "Mn1": {"Vzz_1e21_V_per_m2": 3.74, "asymmetry": 0.53, "Vzz_axis": "at 75° to its shortest bond (to F)", "isotope": "55Mn", "quadrupole_coupling_size_MHz": 29.9, "highest_NQR_line_MHz": 8.55}, "Mn2": {"Vzz_1e21_V_per_m2": 2.82, "asymmetry": 0.13, "Vzz_axis": "at 50° to its shortest bond (to F)", "isotope": "55Mn", "quadrupole_coupling_size_MHz": 22.5, "highest_NQR_line_MHz": 6.74}, "F1": {"Vzz_1e21_V_per_m2": -2.24, "asymmetry": 0.28}, "F2": {"Vzz_1e21_V_per_m2": -4.18, "asymmetry": 0.43}, "F3": {"Vzz_1e21_V_per_m2": -4.07, "asymmetry": 0.36}}}, "ground_state": {"method": "r²SCAN+U", "program": "dft", "energy_above_hull_meV_per_atom": 56, "magnetic_order": "ferromagnetic", "kind_of_order_is_decided_in_this_method": false}, "notes_on_the_results": {"notes": ["By Löwdin's projections, Mn1's d orbitals hold 5.19 electrons, and dxy + dx²−y² − (dxz + dyz)/2 − dz² is +0.02, with z along the axis of Vzz; Mn2's d orbitals hold 5.19 electrons, and dxy + dx²−y² − (dxz + dyz)/2 − dz² is +0.02, with z along the axis of Vzz. These counts move charge from anions to cations, so they compare only between sites with like neighbours, and to about 0.03 electron. A positive imbalance makes Vzz more positive, but uneven p orbitals, which aren't counted, often outweigh it.", "The remaining notes are on the crystal's structure and ground state.", "The magnetic order is undecided, since the lowest states are too close to rank with confidence.", "The gap depends on the order: in r²SCAN+U and on the same k-points, another state, with opposed spins and no net moment, has a gap that is 0.13 eV wider."]}, "run_times": {"this_property": ["r²SCAN+U single point with electric field gradients (13 atoms, 192 k-points, spin-polarised): 27 s on 16 vCPUs (Intel Xeon).", "r²SCAN+U single point (13 atoms, 192 k-points, spin-polarised): 69 s on 16 vCPUs (Intel Xeon).", "Together these used 26 vCPU-minutes."]}}